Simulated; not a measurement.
{"formula": "LaCo6Sn4", "space_group": "P-6m2", "property": "magnetocrystalline anisotropy and orbital moments", "method": {"name": "r²SCAN with spin–orbit coupling, in the projected form, by second variation, summed by tetrahedra, without the spins' canting", "program": "dft", "known_error": "On 20 ferromagnetic metals in our tests, given their measured structures and orders, it had the measured easy direction for 16 and the anisotropy constant within a factor of two for 10, but another order can reverse its sign. r²SCAN has no unique form for spins that can tilt. On 60 random magnets with small cells, in the DFT code but with smearing, older PAW data and coarser k-meshes, the spin–orbit part in its multicollinear form, which we trust less, differed from the projected form's by a median of 21%, and had the other sign for 6."}, "notes": ["These values belong to the calculated collinear order, which may well not be the real one, and another order would have others.", "The anisotropy field is 2K/M, the magnetic hardness is √(K/μ₀M²), and the bound on the energy product is for a coercivity as large as that field.", "The anisotropy is for 0 K, and includes the dipolar energy. We haven't tested the orbital moments against measurements.", "An element's sites are numbered as they come in the structure.", "The remaining notes are on the crystal's structure and ground state.", "r²SCAN puts the magnetic metals Cr, Fe and Co too low in energy beside many of their compounds, so one that has been made can seem unstable, most of all where that element is among its competing phases. r²SCAN puts grey tin, the reference for Sn, about 0.1 eV per atom too far below white tin, the metal (against the real difference in Mehl et al., arXiv:2010.07168). So a metal's formation energy can be about 0.1 eV too high for each Sn atom, as our fit to measured intermetallics also finds, with a wide scatter. That changes its energy above the hull only where elemental Sn is a competing phase.", "r²SCAN can give a metal moments that are too large, or that the real one lacks, and can choose the wrong order."], "values": {"anisotropy_constant_MJ_per_m3": 0.45, "anisotropy_energy_meV_per_magnetic_atom": 0.091, "easy_axis": "c", "direction_is_clear_of_the_k_point_error": true, "anisotropy_field_T": 2.1, "magnetic_hardness_parameter": 1.39, "bound_on_the_energy_product_kJ_per_m3": 58, "spin_magnetisation_T": 0.54, "orbital_moments_μB": {"spins along c": {"La": -0.02, "Co1": 0.083, "Co2": 0.075, "Sn1": 0.005, "Sn2": 0.0}, "spins along a": {"La": -0.015, "Co1": 0.075, "Co2": 0.07, "Sn1": -0.001, "Sn2": 0.002}}}, "structure": {"cell": {"a": 7.189, "c": 4.337}, "sites": [["La", "1a", 0, 0, 0], ["Co", "3j", 0.5547, 0.4453, 0], ["Co", "3k", 0.2188, 0.7812, 0.5], ["Sn", "1c", "1/3", "2/3", 0], ["Sn", "3k", 0.8122, 0.1878, 0.5]], "relaxed_in": "r²SCAN", "starting_structure": "a guess, made by putting other elements into a known structure and scaling its cell"}, "ground_state": {"method": "r²SCAN", "program": "dft", "energy_above_hull_meV_per_atom": 227, "magnetic_order": "ferromagnetic"}, "notes_on_the_results": {"notes": ["Spin–orbit coupling is added to the collinear state by second variation. In r²SCAN the spin moments within atomic spheres are La −0.06, Co1 1.78, Co2 1.54, Sn1 −0.04, Sn2 −0.04 μB.", "The easy axis is c. Spins at right angles to it, along a, cost 0.091 meV per magnetic atom more, so K = 0.45 MJ/m³, to within about 0.04 from the k-points and how they are summed.", "In meV per magnetic atom, the energy along a less that along c is made of +0.099 from spin–orbit coupling in second variation with smearing, −0.001 from removing the smearing and −0.007 from the dipolar fields between the atoms (without a sample's shape). Half the change in each element's spin–orbit energy is La +0.001, Co +0.057, Sn +0.037. That splits what two elements cause together equally between them, and would add up to the first part if second order were exact.", "Orbital moments are means over a site's atoms, projected on orthogonalised (Löwdin) atomic orbitals, in second variation, and positive where parallel to the atom's spin.", "The dipolar part is summed over the spin density of the run without spin–orbit coupling. It leaves out each atom's field on itself, taking an atom to be all the points that lie nearest to it.", "In its projected form, r²SCAN sees the spin density only along the direction that is being tested, so a tilt of the spins away from that direction has no exchange field. Symmetry lets the spins cant when they lie along some of these directions. The projected form leaves out the energy of that canting, which can exceed the whole anisotropy, and reverse its sign.", "The finest k-mesh has 1,944 points. The directions' energies are summed on it by tetrahedra, which have no smearing but converge more slowly with the k-mesh. The density, the spin and orbital moments and the elements' shares have a Gaussian smearing of 0.1 eV. The PAW data and the cutoff, of 561 eV, are the defaults of the DFT code."]}, "run_times": {"this_property": ["r²SCAN single point (11 atoms, 243 k-points, spin-polarised): 30 s on 4 vCPUs (AMD EPYC).", "NumPy and SciPy, dipolar sum over the spin density: 5 s on 4 vCPUs (AMD EPYC).", "r²SCAN single point with force-theorem magnetic anisotropy, continued from the converged state (11 atoms, 243 k-points, 1,944-point k-mesh for the non-self-consistent bands, spin-polarised): 3.6 min on 4 vCPUs (AMD EPYC).", "Together these used 17 vCPU-minutes."]}}